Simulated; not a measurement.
{"series": "Core levels after adsorption of H2O on monoclinic HfO₂(-111)", "what_changes": "how the surface is ended", "about": "These values are gathered from the members' own records, and the series may have further members that aren't given here. A pair of members is compared in the methods that have both. The methods disagree on it if two put it in opposite orders, each by more than any stated margin, and it's otherwise too close to tell if one is within that margin. Signs are counted likewise. A percentage is null where the mean size is within the margin. Agreement between methods doesn't show that they're right.", "quantities": [{"quantity": "O 1s binding energy from the clean face's vacuum level, in eV", "methods_and_checks": ["Plane-wave PAW DFT in VASP 6.6.1, as the difference of total energies with and without a core hole, corrected on a surface for the hole's periodic images. Each functional takes the same structure, which r²SCAN+rVV10 in our DFT code relaxed, mostly from a learned potential's proposal. Each element's binding energies are tied to one measured line, so the functionals' agreement on their size shows little, and it's their changes between members that test them. The runs have a frozen core, and on our test molecules r²SCAN's 2p shifts of Al, Si, P and S were on average 6 to 7% larger than all-electron PySCF's, by up to 0.6 eV, and some metals' were off by as large a share or more. A small shift whose initial- and final-state parts nearly cancel can be off by a larger one. A member with unlike atoms of an element gives the sort that its note names. Unless the quantity names an element, that atom can be of another element from one member to the next, as the one that binds comes first. Outside metals each face has its own zero, its vacuum level, so a change of binding energy between faces includes that of their potentials, and spectra wouldn't show it as it stands. Members can differ in their site and coverage, and their own records have the known errors."], "members": [{"member": "bare monoclinic HfO₂(-111)", "note": "1s of O in H2O, bonded to 2 H, and to Hf of the surface; its sort is unchecked against measurements", "r²SCAN": 538.21, "HSE06": 538.2, "PBEsol": 538.17}, {"member": "fluorinated monoclinic HfO₂(-111), with 18.3 F per nm²", "note": "1s of O in H2O, bonded to 2 H, and to Hf of the surface; its sort is unchecked against measurements", "r²SCAN": 540.88, "HSE06": 540.93, "PBEsol": 540.71}, {"member": "hydroxylated monoclinic HfO₂(-111), with 2.3 terminal OH and 2.3 bridging OH per nm²", "note": "1s of O in H2O, bonded to 2 H, and to Hf of the surface; its sort is unchecked against measurements", "r²SCAN": 538.45, "HSE06": 538.47, "PBEsol": 538.35}, {"member": "hydroxylated monoclinic HfO₂(-111), with 2.3 terminal OH, 2.3 bridging OH and 2.3 H₂O per nm²", "note": "1s of O in H2O, bonded to 2 H, and to Hf of the surface; its sort is unchecked against measurements", "r²SCAN": 538.13, "HSE06": 538.15, "PBEsol": 538.03}], "agreement": {"margin": 0.1, "all methods": {"on_each_member's_sign": {"agree": 4, "disagree": 0}, "on_each_pair's_order": {"agree": 5, "disagree": 0, "too_close_to_tell": 1}}, "HSE06 against r²SCAN": {"on_each_member's_sign": {"agree": 4, "disagree": 0}, "on_each_pair's_order": {"agree": 5, "disagree": 0, "too_close_to_tell": 1}, "mean_difference": 0.02, "mean_absolute_difference_as_percent_of_the_mean_size": 0.0, "mean_absolute_difference_in_changes_between_members_as_percent_of_their_mean_size": 2.1}, "PBEsol against r²SCAN": {"on_each_member's_sign": {"agree": 4, "disagree": 0}, "on_each_pair's_order": {"agree": 5, "disagree": 0, "too_close_to_tell": 1}, "mean_difference": -0.103, "mean_absolute_difference_as_percent_of_the_mean_size": 0.0, "mean_absolute_difference_in_changes_between_members_as_percent_of_their_mean_size": 4.6}}}, {"quantity": "shift from free H2O's O bonded to 2 H, in eV", "methods_and_checks": ["Plane-wave PAW DFT in VASP 6.6.1, as the difference of total energies with and without a core hole, corrected on a surface for the hole's periodic images. Each functional takes the same structure, which r²SCAN+rVV10 in our DFT code relaxed, mostly from a learned potential's proposal. Each element's binding energies are tied to one measured line, so the functionals' agreement on their size shows little, and it's their changes between members that test them. The runs have a frozen core, and on our test molecules r²SCAN's 2p shifts of Al, Si, P and S were on average 6 to 7% larger than all-electron PySCF's, by up to 0.6 eV, and some metals' were off by as large a share or more. A small shift whose initial- and final-state parts nearly cancel can be off by a larger one. A member with unlike atoms of an element gives the sort that its note names. Unless the quantity names an element, that atom can be of another element from one member to the next, as the one that binds comes first. Outside metals each face has its own zero, its vacuum level, so a change of binding energy between faces includes that of their potentials, and spectra wouldn't show it as it stands. Members can differ in their site and coverage, and their own records have the known errors."], "members": [{"member": "bare monoclinic HfO₂(-111)", "note": "1s of O in H2O, bonded to 2 H, and to Hf of the surface; counted from free H2O's O bonded to 2 H; its sort is unchecked against measurements", "r²SCAN": -1.69, "HSE06": -1.7, "PBEsol": -1.73}, {"member": "fluorinated monoclinic HfO₂(-111), with 18.3 F per nm²", "note": "1s of O in H2O, bonded to 2 H, and to Hf of the surface; counted from free H2O's O bonded to 2 H; its sort is unchecked against measurements", "r²SCAN": 0.98, "HSE06": 1.03, "PBEsol": 0.81}, {"member": "hydroxylated monoclinic HfO₂(-111), with 2.3 terminal OH and 2.3 bridging OH per nm²", "note": "1s of O in H2O, bonded to 2 H, and to Hf of the surface; counted from free H2O's O bonded to 2 H; its sort is unchecked against measurements", "r²SCAN": -1.45, "HSE06": -1.43, "PBEsol": -1.55}, {"member": "hydroxylated monoclinic HfO₂(-111), with 2.3 terminal OH, 2.3 bridging OH and 2.3 H₂O per nm²", "note": "1s of O in H2O, bonded to 2 H, and to Hf of the surface; counted from free H2O's O bonded to 2 H; its sort is unchecked against measurements", "r²SCAN": -1.77, "HSE06": -1.75, "PBEsol": -1.87}], "agreement": {"margin": 0.1, "all methods": {"on_each_member's_sign": {"agree": 4, "disagree": 0}, "on_each_pair's_order": {"agree": 5, "disagree": 0, "too_close_to_tell": 1}}, "HSE06 against r²SCAN": {"on_each_member's_sign": {"agree": 4, "disagree": 0}, "on_each_pair's_order": {"agree": 5, "disagree": 0, "too_close_to_tell": 1}, "mean_difference": 0.02, "mean_absolute_difference_as_percent_of_the_mean_size": 1.7, "mean_absolute_difference_in_changes_between_members_as_percent_of_their_mean_size": 2.1}, "PBEsol against r²SCAN": {"on_each_member's_sign": {"agree": 4, "disagree": 0}, "on_each_pair's_order": {"agree": 5, "disagree": 0, "too_close_to_tell": 1}, "mean_difference": -0.103, "mean_absolute_difference_as_percent_of_the_mean_size": 7.0, "mean_absolute_difference_in_changes_between_members_as_percent_of_their_mean_size": 4.6}}}, {"quantity": "shift from the substrate's own line, of a surface atom that the species has changed, in eV", "methods_and_checks": ["Plane-wave PAW DFT in VASP 6.6.1, as the difference of total energies with and without a core hole, corrected on a surface for the hole's periodic images. Each functional takes the same structure, which r²SCAN+rVV10 in our DFT code relaxed, mostly from a learned potential's proposal. Each element's binding energies are tied to one measured line, so the functionals' agreement on their size shows little, and it's their changes between members that test them. The runs have a frozen core, and on our test molecules r²SCAN's 2p shifts of Al, Si, P and S were on average 6 to 7% larger than all-electron PySCF's, by up to 0.6 eV, and some metals' were off by as large a share or more. A small shift whose initial- and final-state parts nearly cancel can be off by a larger one. A member with unlike atoms of an element gives the sort that its note names. Unless the quantity names an element, that atom can be of another element from one member to the next, as the one that binds comes first. Outside metals each face has its own zero, its vacuum level, so a change of binding energy between faces includes that of their potentials, and spectra wouldn't show it as it stands. Members can differ in their site and coverage, and their own records have the known errors."], "members": [{"member": "bare monoclinic HfO₂(-111)", "note": "4f7/2 of surface Hf bonded to 6 O, and to O of the species; its sort is unchecked against measurements", "r²SCAN": 0.09, "HSE06": 0.11, "PBEsol": 0.08}, {"member": "fluorinated monoclinic HfO₂(-111), with 18.3 F per nm²", "note": "4f7/2 of surface Hf bonded to 3 O and 4 F, and to O of the species; its sort is unchecked against measurements", "r²SCAN": 1.09, "HSE06": 1.13, "PBEsol": 1.04}, {"member": "hydroxylated monoclinic HfO₂(-111), with 2.3 terminal OH and 2.3 bridging OH per nm²", "note": "4f7/2 of surface Hf bonded to 6 O, and to O of the species; its sort is unchecked against measurements", "r²SCAN": 0.15, "HSE06": 0.17, "PBEsol": 0.15}, {"member": "hydroxylated monoclinic HfO₂(-111), with 2.3 terminal OH, 2.3 bridging OH and 2.3 H₂O per nm²", "note": "4f7/2 of surface Hf bonded to 6 O, and to O of the species; its sort is unchecked against measurements", "r²SCAN": 0.26, "HSE06": 0.28, "PBEsol": 0.25}], "agreement": {"margin": 0.1, "all methods": {"on_each_member's_sign": {"agree": 3, "disagree": 0, "too_close_to_tell": 1}, "on_each_pair's_order": {"agree": 4, "disagree": 0, "too_close_to_tell": 2}}, "HSE06 against r²SCAN": {"on_each_member's_sign": {"agree": 3, "disagree": 0, "too_close_to_tell": 1}, "on_each_pair's_order": {"agree": 5, "disagree": 0, "too_close_to_tell": 1}, "mean_difference": 0.025, "mean_absolute_difference_as_percent_of_the_mean_size": 6.3, "mean_absolute_difference_in_changes_between_members_as_percent_of_their_mean_size": 1.9}, "PBEsol against r²SCAN": {"on_each_member's_sign": {"agree": 3, "disagree": 0, "too_close_to_tell": 1}, "on_each_pair's_order": {"agree": 4, "disagree": 0, "too_close_to_tell": 2}, "mean_difference": -0.0175, "mean_absolute_difference_as_percent_of_the_mean_size": 4.4, "mean_absolute_difference_in_changes_between_members_as_percent_of_their_mean_size": 4.8}}}]}